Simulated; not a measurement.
{"formula": "Mg6Ni16As7", "space_group": "Fm-3m", "property": "optical response and colour of a metal", "method": {"name": "r²SCAN", "program": "dft", "known_error": "In our tests on 21 metals, its reflectance near 633 nm missed the measured one by 4 percentage points in the median, but by 19 to 28 in copper, TiN and AuAl₂, and in an earlier test by 38 in VN."}, "notes": ["The spectrum is that of independent particles, without local fields or spin–orbit coupling. The free electrons' damping isn't calculated, but taken as 0.1 eV. The transitions between bands are smeared by 0.1 eV, and their lifetimes, which would smooth peaks and dips, are left out.", "A reflectance is a flat surface's at normal incidence, and the colour is that of its mirror reflection in daylight. They and ε are means over polarisations. The film is free-standing and has that mean ε, and the sunlight is AM1.5G. The sphere is far smaller than the wavelength, and a value for a range is a mean over photon energy. The dip is the lowest clear local minimum from 390 to 750 nm, and its place is only rough.", "The lowest plasmon is taken as the first energy at which ε₁ rises through zero with an ε₂ under 2, or under 5 if that zero is sharp. The strongest peak of energy loss can lie far higher. Over 8 eV ε₁ often grazes zero, so the plasmon can be many eV wide, and another zero could have counted. Its energy hasn't been tested against measurement."], "values": {"unscreened_plasma_energy_of_free_electrons_eV": 3.44, "lowest_plasmon_eV": 19.1, "interband_onset_eV": null, "reflectance_percent": {"450 nm": 50, "550 nm": 49, "633 nm": 50, "650 nm": 49}, "permittivity_at_633_nm": {"ε1": 0.07, "ε2": 16}, "dip_in_reflectance": {"wavelength_nm": 390, "reflectance_percent": 42}, "interband_ε2": {"0.5 eV": 101, "0.75 eV": 48, "1 eV": 32, "1.25 eV": 24, "1.5 eV": 16, "2 eV": 16, "3 eV": 9.8, "5 eV": 5.7}, "colour_CIELAB": {"L*": 76, "a*": 0, "b*": 0, "C*": 0}, "sunlight_absorbed_by_an_opaque_piece_percent": 41, "daylight_through_a_10_nm_film_percent": 28, "absorption_of_a_small_sphere_in_water_um2_per_um3": {"400 to 700 nm": 19, "700 to 1350 nm": 6.8}, "mean_interband_ε2_from_800_to_2500_nm": 39}, "structure": {"cell": {"a": 11.432}, "sites": [["Mg", "24e", 0.2999, 0, 0], ["Ni", "32f", 0.1183, 0.1183, 0.1183], ["Ni", "32f", 0.332, 0.332, 0.332], ["As", "4a", 0, 0, 0], ["As", "24d", 0, 0.25, 0.25]], "relaxed_in": "r²SCAN", "starting_structure": "a calculated one from the Materials Project"}, "ground_state": {"method": "r²SCAN", "program": "dft", "energy_above_hull_meV_per_atom": 8, "magnetic_order": "none"}, "notes_on_the_results": {"notes": ["The DFT code found the electrons' ground state again for the spectrum, with its own PAW datasets, at the structure that an earlier build had relaxed. The spectrum's ε₁ includes, at each photon energy, the part from the empty bands above those that are summed, and from the atoms' cores where their datasets allow that.", "The mean ε₁ first rises through zero at 1.92 eV, but with an ε₂ of 15 that is too damped to count as a plasmon. The lowest zero that is sharp, or has little loss, is the plasmon at 19.10 eV.", "Up to 8 eV, the mean ε₂ of the transitions between bands has local peaks of 7.3 at 5.9 eV and 9.6 at 7.3 eV. It is already over 1 at 0.3 eV, the lowest energy that is looked at, so no onset is given. A clear window, in which it stays under 1 just above the plasmon, is looked for only where the plasmon lies under 5 eV.", "Between 0.5 and 5 eV, a small sphere of it in water absorbs with its most prominent peak at 4.48 eV, where its cross-section for each volume is 75 μm² per μm³ and ε is −1.2 + 5.4i. The sphere's plasmon needs ε₁ near −3.5 and a small ε₂."]}, "run_times": {"this_property": ["r²SCAN single point with independent-particle optics (29 atoms, 6×6×6 k-mesh, 199 empty bands, k·p interpolation between the k-points): 1.7 min on 16 vCPUs (Intel Xeon)."]}}